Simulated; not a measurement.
{"material": "A free film of monoclinic (P2₁/c) Hf0.5Zr0.5O2 with (111) faces, 5 layers of cations thick, with its lattice free, bare", "series": ["A free film of monoclinic (P2₁/c) Hf0.5Zr0.5O2 with (111) faces, 5 layers of cations thick, bare. What changes is the strain.", "A free film of a compound in the phase monoclinic (P2₁/c) with (111) faces, 5 layers of cations thick, with its lattice free, bare. What changes is the compound.", "A free film of Hf0.5Zr0.5O2 with faces that come from the fluorite cube's {111}, 5 layers of cations thick, with its lattice free, bare. What changes is the phase and its face.", "A free film of monoclinic (P2₁/c) Hf0.5Zr0.5O2 with (111) faces, with its lattice free, bare. What changes is the thickness."], "method": "Plane-wave PAW DFT in VASP 6.6.1, with static nuclei and a 600 eV cutoff, on a neutral periodic film of Zr10Hf10O40 with 14 Å of vacuum and a dipole correction. It was cut from the crystal's r²SCAN+rVV10 structure (indexed on a cell of 5.107, 5.209 and 5.268 Å at 90.0°, 99.2° and 90.0°), with a face of 7.295 × 7.409 Å at 115.0°. Hf and Zr fill alternate planes, which cross the film. Energies are on a 1×2 k-mesh that is shifted off Γ. Levels are on a 2×2 one with Γ, which can miss a band's edge, and so are HSE06's energies, as differences from r²SCAN+rVV10's. One-shot HSE06 is HSE06's energy and levels on r²SCAN+rVV10's orbitals, without self-consistency. There is no vibrational energy, substrate or electrode. It began as the film that was found at that lattice with the help of the learned potential PET-MAD, whose search is in its own record, and r²SCAN+rVV10 then relaxed its atoms and its face's cell, with steps from PET-MAD. Areas are those before that, and its bonds are compared with the crystal's with that strain undone. Every atom was free, with no symmetry. The other functionals' values are single points on that structure and on its crystal's. By our own marks, a film keeps its phase if at most a twentieth of its middle layers' bonds break, as few are new, and as vectors they lie within 0.42 Å of the crystal's on average. A bond that moves by over 1.2 Å counts as broken.", "known_errors": ["r²SCAN+rVV10's bare surface energies, as means over Wulff shapes, against 17 measured on oxides, nearly all by calorimetry on powders: 28% off on average (our mark is 25%), and 7 are too large in size; the changes between them are 79% off (mark 50%), and 37 of 49 go the right way. This missed our marks. The measurements disagree too: monoclinic ZrO2 has 3.45 J/m² by its heat of solution (Radha et al., 2009), and 1.93 by that of adsorbing water (Drazin and Castro, 2015).", "r²SCAN+rVV10's shifts of the outer atoms, against 18 from diffraction on TiO2, Al2O3, MgO and ZnO: 64% off on average (our mark is 40%), and 12 are too large in size; 16 of 18 have the right sign. This missed our marks.", "The crystals' ionisation energies in HSE06, one-shot or self-consistent, against 9 from photoemission on oxides and GaN: 7% off on average (our mark is 10%), and 3 are too large in size; the changes between them are 71% off (mark 50%), and 24 of 27 go the right way. This missed our marks.", "A search with twice the effort, from another seed, found a lower form, by over 0.02 J/m², in 0 of 40 bare films that keep their phase. The largest gain was 0.00 J/m², or 0% of their mean surface energy.", "The records give the forms so found, but a film with no such start may have missed as much.", "In PBEsol, Quantum ESPRESSO's energies for each area differ from VASP's by 1.1% on average, in 82 of our bare films.", "On average over the 306 of our bare Hf0.5Zr0.5O2 films that had both, one-shot HSE06 differs from self-consistent HSE06 by 0.2% in the energy for each area, +0.05 eV (+0.6%) in the ionisation energy and +0.13 eV (+2.4%) in the gap."], "thickness_at_the_crystal's_density_nm": 1.41, "r²SCAN+rVV10_phase": "Of the 56 bonds that its middle has as cut, it has broken 0, and it has made 0 new. As vectors they lie 0.10 Å from the crystal's. The coordination there is 6.7. So it keeps its phase.", "energies": {"about": "The film's energy over that of its crystal, for the area of its two faces, so it's their mean.", "surface_energy_J_per_m2": {"r²SCAN+rVV10": 1.582, "r²SCAN": 1.361, "PBEsol": 1.278, "LDA": 1.474, "one-shot HSE06": 1.227, "spread_as_percent_of_the_main_value": 22}, "the_compound's_usual_phase": "monoclinic (P2₁/c)", "the_film's_energy_over_that_phase's_crystal_meV_per_cation": {"r²SCAN+rVV10": 483.8, "r²SCAN": 416.0, "PBEsol": 390.6, "LDA": 450.8, "one-shot HSE06": 375.3}}, "r²SCAN+rVV10_stress": {"principal_strains_percent": [0.27, -2.43], "energy_gained_by_freeing_the_lattice_meV_per_cation": 18.8}, "levels_eV": {"the_top's_vacuum_over_the_bottom's": {"r²SCAN+rVV10": -0.01, "r²SCAN": -0.01, "PBEsol": -0.01, "LDA": -0.01}, "about_the_edges": "Against the vacuum beside each face. The film's own edges are its last filled and first empty levels, wherever in the film they lie. The crystal's edges are those of the bulk, placed by the mean potential at the middle layers' cations, so they leave out surface states and confinement.", "the_film's_own_edges": {"r²SCAN+rVV10": {"top": {"ionisation_energy": 7.19, "electron_affinity": 2.87}, "bottom": {"ionisation_energy": 7.2, "electron_affinity": 2.89}, "gap": 4.31}, "one-shot HSE06": {"top": {"ionisation_energy": 7.94, "electron_affinity": 2.42}, "bottom": {"ionisation_energy": 7.95, "electron_affinity": 2.43}, "gap": 5.52}}, "the_crystal's_edges": {"r²SCAN+rVV10": {"top": {"ionisation_energy": 7.25, "electron_affinity": 2.98}, "bottom": {"ionisation_energy": 7.26, "electron_affinity": 3.0}, "gap": 4.27}, "one-shot HSE06": {"top": {"ionisation_energy": 7.98, "electron_affinity": 2.54}, "bottom": {"ionisation_energy": 7.99, "electron_affinity": 2.55}, "gap": 5.45}}}, "r²SCAN+rVV10_structure": {"about": "Coordinations are Hoppe's effective ones, with their weighted bond lengths. An anion's charge is Bader's, with its hydrogens'. A face's anions are those down to 1.2 Å under its outer layer of cations.", "space_group_within_0.05_A": "P1", "its_cut_leaves_two_like_faces": true, "the_crystal": {"coordination": 6.7, "bond_A": 2.134, "bader_charge_e": 2.66, "anions": ["4 O on 3 cations at 2.09 Å, -1.31 e", "4 O on 4 cations at 2.20 Å, -1.36 e"]}, "layers_of_cations_from_the_top": {"coordination": [5.6, 6.7, 6.7, 6.7, 5.6], "bond_A": [2.101, 2.12, 2.121, 2.121, 2.099], "bader_charge_e": [2.63, 2.66, 2.66, 2.66, 2.62]}, "spacings_between_them_A": [2.846, 2.865, 2.866, 2.846], "their_changes_from_the_crystal's_percent": [0.8, 1.4, 1.5, 0.8], "each_face's_anions_and_any_foreign_ones_inside": {"top": ["2 O on 2 cations at 1.99 Å, -1.26 e", "4 O on 3 cations at 2.14 Å, -1.33 e", "2 O on 4 cations at 2.20 Å, -1.35 e"], "bottom": ["2 O on 2 cations at 1.99 Å, -1.25 e", "4 O on 3 cations at 2.14 Å, -1.33 e", "2 O on 4 cations at 2.20 Å, -1.34 e"]}, "cell_A": [[7.16, 0.081, 0.0], [-2.997, 6.659, 0.0], [0.0, 0.0, 27.6]], "fractional_positions": {"O": "0.3414 0.2449 0.7472; 0.9721 0.3438 0.7385; 0.5264 0.9566 0.7349; 0.9551 0.8491 0.7290; 0.1795 0.6727 0.6892; 0.5814 0.5476 0.6866; 0.1187 0.1641 0.6707; 0.7473 0.2600 0.6662; 0.7186 0.9103 0.6448; 0.3464 0.0027 0.6385; 0.8934 0.6315 0.6295; 0.3013 0.4979 0.6231; 0.5354 0.3346 0.5848; 0.9409 0.1907 0.5774; 0.4854 0.8248 0.5711; 0.1279 0.9205 0.5626; 0.0717 0.5645 0.5427; 0.7111 0.6645 0.5357; 0.2576 0.3010 0.5238; 0.6617 0.1618 0.5188; 0.9009 0.9949 0.4817; 0.3052 0.8509 0.4756; 0.8505 0.4868 0.4659; 0.4952 0.5876 0.4582; 0.4389 0.2317 0.4384; 0.0754 0.3261 0.4304; 0.6219 0.9615 0.4219; 0.0269 0.8219 0.4158; 0.2611 0.6586 0.3778; 0.6692 0.5194 0.3704; 0.2149 0.1476 0.3629; 0.8514 0.2433 0.3552; 0.8169 0.8913 0.3346; 0.4439 0.9879 0.3309; 0.9839 0.6090 0.3126; 0.3817 0.4834 0.3120; 0.6099 0.3108 0.2720; 0.0357 0.1938 0.2642; 0.5886 0.8040 0.2627; 0.2320 0.9093 0.2528", "Hf": "0.2705 0.9879 0.7121; 0.8064 0.0503 0.7102; 0.6188 0.6420 0.6111; 0.1853 0.7133 0.6069; 0.9828 0.3039 0.5050; 0.5475 0.3788 0.5030; 0.3486 0.9673 0.4036; 0.9085 0.0351 0.3990; 0.7010 0.6143 0.2996; 0.2928 0.7243 0.2972", "Zr": "0.2731 0.4287 0.7051; 0.8612 0.5384 0.7019; 0.6546 0.1187 0.6015; 0.2133 0.1864 0.5972; 0.0158 0.7753 0.4979; 0.5796 0.8492 0.4956; 0.3765 0.4384 0.3938; 0.9431 0.5104 0.3897; 0.7574 0.1021 0.2893; 0.2923 0.1619 0.2875"}}, "run_times": ["a crystal's r²SCAN+rVV10 relaxation in VASP, with steps from PET-MAD (12 atoms): 255 s on 16 vCPUs (AMD EPYC).", "a search of the faces with the learned potential PET-MAD, 2 runs (60 atoms): 207 to 643 s each on 16 vCPUs (AMD EPYC, Intel Xeon).", "a film's r²SCAN+rVV10 relaxation in VASP, with steps from PET-MAD, 2 runs (60 atoms): 554 to 1,623 s each on 16 vCPUs (Intel Xeon).", "relaxations with the learned potential PET-MAD, 2 runs (60 atoms): 35 to 81 s each on 8 vCPUs (AMD EPYC).", "a film's single points in VASP, in r²SCAN+rVV10, r²SCAN, PBEsol and the LDA, with Bader's charges by critic2 (60 atoms): 1,642 s on 16 vCPUs (AMD EPYC).", "a film's one-shot HSE06 single point in VASP, after one in r²SCAN+rVV10 (60 atoms): 1,813 s on 16 vCPUs (AMD EPYC).", "a crystal's single points in VASP, in r²SCAN+rVV10, r²SCAN, PBEsol and the LDA, with Bader's charges by critic2 (12 atoms): 268 s on 8 vCPUs (AMD EPYC).", "a crystal's one-shot HSE06 single point in VASP, after one in r²SCAN+rVV10, 2 runs (12 atoms): 210 to 264 s each on 8 vCPUs (AMD EPYC).", "a crystal's single points in VASP, in r²SCAN+rVV10, r²SCAN, PBEsol and the LDA, with Bader's charges by critic2 (12 atoms): 322 s on 16 vCPUs (AMD EPYC)."]}